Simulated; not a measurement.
{"formula": "YSiO2N", "space_group": "C2/c", "property": "point defect", "of": {"defect": "F on O's site", "site": ["O", "8f", 0.1383, 0.1535, 0.1982]}, "method": {"name": "HSE06 supercell at one k-point, with the atoms held where r²SCAN left them after a search in PBEsol, and corrected for its size", "program": "VASP 6.6.1, with our DFT code for the band gap and the permittivities, and pydefect 0.10.1 for the correction"}, "notes": ["The study in r²SCAN has these doubts. A charge more negative than −1 would be unusual for this defect, and isn't counted. Its last electrons may be trapped on the host's atoms beside it. Whether a charge more negative than −1 is stable isn't known, since that turns on an energy that this method can't give. The hybrid ran only on its structures, so a level beside a charge of −2 isn't settled here either.", "The remaining notes are on the crystal's structure and ground state.", "The gap in r²SCAN is typically 20 to 30% too narrow, by our tests."], "caution": "Some of these results are doubtful; see the notes after them.", "values": {"host_band_gap_eV": 5.77, "stable_charges": [1, -1], "further_charges_may_be_stable": true, "transition_levels": [{"charges": "+1/-1", "above_valence_band_eV": 4.21, "below_conduction_band_eV": 1.56}]}, "structure": {"cell": {"a": 7.03, "b": 12.197, "c": 18.19, "beta": 90.86}, "sites": [["Y", "4a", 0, 0, 0], ["Y", "4e", 0, 0.0084, 0.25], ["Y", "4e", 0, 0.3186, 0.25], ["Y", "4e", 0, 0.6551, 0.25], ["Y", "8f", 0.0196, 0.3344, 0.5006], ["Si", "8f", 0.0798, 0.1722, 0.6288], ["Si", "8f", 0.205, 0.2106, 0.1211], ["Si", "8f", 0.2161, 0.4562, 0.125], ["O", "8f", 0.1383, 0.1535, 0.1982], ["O", "8f", 0.1435, 0.1555, 0.042], ["O", "8f", 0.1641, 0.4841, 0.7028], ["O", "8f", 0.1663, 0.483, 0.5465], ["O", "8f", 0.1942, 0.1769, 0.708], ["O", "8f", 0.1966, 0.175, 0.5516], ["N", "8f", 0.0421, 0.0524, 0.8732], ["N", "8f", 0.0538, 0.2888, 0.8746], ["N", "8f", 0.0966, 0.3355, 0.123]], "relaxed_in": "r²SCAN", "starting_structure": "a measured one from the Crystallography Open Database"}, "ground_state": {"method": "r²SCAN", "program": "our DFT code", "energy_above_hull_meV_per_atom": 0, "magnetic_order": "none"}, "notes_on_the_results": {"notes": ["By its imaginary polar vibration the perfect crystal would distort at 0 K, and these numbers are for the undistorted form.", "Charges from +1 to −3 were calculated, in a supercell of 180 atoms whose images lie 12.2 Å apart. There, at one mean-value k-point, away from Γ, VASP relaxed 20 defect structures with PBEsol, and then, with r²SCAN, the best at each charge that the defect held. A relaxation stops, often at its first step in the second functional, once it is predicted to gain under 4 meV more in the first or 8 meV in the second, and that gain is counted. One that runs out of steps may have up to 50 meV left. The size correction (after Kumagai and Oba) uses a static permittivity taken as 11 to 32 by axis. In our DFT code's perturbation theory with r²SCAN a polar vibration is imaginary, at 31i cm⁻¹, so the crystal has no static permittivity of its own, and that vibration is taken as real and very soft. Of three sites it is on the one that is lowest at a charge of +1, by 0.07 and 0.25 eV in PBEsol. Its other charges were started only there, and on another site its levels may differ. Of the six sites that O has, only three were calculated.", "VASP then ran HSE06 on five of the defect's structures and on the perfect cell, with the atoms held. Those are the states that were stable in r²SCAN or might become so, and the hybrid hasn't tested any other charge. The valence-band top is the perfect cell's highest level, moved by r²SCAN's step from its k-point to the true top, and the gap of 5.8 eV is HSE06's by our DFT code.", "As the Fermi level rises through the gap, the defect's charge seems to go from +1 to −1, then −2, then −3. (+1/−1) lies 4.21 eV above the valence-band top and 1.56 eV below the conduction-band bottom. It takes more than one electron at once (negative U), and there the charge 0 lies 0.73 eV higher. (−1/−2) isn't settled, and came out 5.23 eV above the valence-band top and 0.54 eV below the conduction-band bottom. (−2/−3) isn't settled, and came out 5.36 eV above the valence-band top and 0.41 eV below the conduction-band bottom.", "Counting from the valence-band top, the study from r²SCAN's energies, in the same gap, has (+1/−1) at 4.17 eV; (−1/−2) at 5.14 eV; (−2/−3) at 5.28 eV. Not all of that study's levels are settled.", "At a charge of +1, it has 1 Si at 1.67 Å and 1 Y at 2.31 Å, where O had 1 Si at 1.64 Å and 2 Y at 2.24 to 2.43 Å (of which 1 Y is now 2.95 Å away), and lies 0.3 Å off the site. At a charge of −1, it has 3 Y at 2.30 to 2.44 Å and 3 O at 2.50 to 2.60 Å, where O had 1 Si at 1.64 Å, 2 Y at 2.24 to 2.43 Å and 1 O at 2.73 Å (of which 1 Si is now 2.91 Å away), and lies 1.6 Å off the site. At a charge of −2, with one unpaired electron and 69% of the atoms' spin on two Y, it has 3 Y at 2.29 to 2.38 Å and 3 O at 2.49 to 2.55 Å, where O had 1 Si at 1.64 Å, 2 Y at 2.24 to 2.43 Å and 1 O at 2.73 Å (of which 1 Si is now 3.11 Å away), and lies 1.8 Å off the site. At a charge of −3, it has 3 Y at 2.31 to 2.55 Å, 3 O at 2.45 to 2.67 Å and 1 Si at 2.79 Å, where O had 1 Si at 1.64 Å and 2 Y at 2.24 to 2.43 Å, and lies 2.1 Å off the site.", "At a charge of −3 it has moved so far that it is really an interstitial beside a vacancy. Only the nearest neighbours are listed, so longer bonds may be left out.", "HSE06 often makes so wide a gap too narrow, by a few tenths of an eV or, in the widest, by over 2 eV, so levels may lie further from one edge or both than is given, and one just inside the true gap may be missed."], "on_the_method": {"known_error": "Twenty donors' levels were 0.13 eV from measured ones on average, but the eight deeper than 0.1 eV were 0.3 off and the worst 1.2."}}, "run_times": {"this_property": ["Our DFT code, r²SCAN single point (60 atoms, 12 k-points): 6 s on 16 vCPUs (AMD EPYC).", "Our DFT code, HSE06 single point with band energies (60 atoms, 9 k-points, bands at 4 k-points): 9.0 min on 16 vCPUs (AMD EPYC).", "Our DFT code, r²SCAN single point with band energies (60 atoms, 30 k-points, bands at 4 k-points): 13 s on 16 vCPUs (AMD EPYC).", "Our DFT code, r²SCAN DFPT Γ-point phonons, permittivity and Born charges with their ground state (60 atoms, 12 k-points, further k-points of its own for the field's response): 3.6 min on 16 vCPUs (AMD EPYC).", "pydefect, finite-size charge corrections, 25 runs: 2 to 5 s each on 4 vCPUs, summing to 72 s.", "Its runs, timed or not, include those on the perfect crystal, and the semilocal search for the defect's structures."]}}